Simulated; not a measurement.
{"formula": "Hf3O3N2", "space_group": "Cm", "property": "point defect", "of": {"defect": "interstitial N"}, "method": {"name": "DD-RSH-CAM supercell at one k-point, with the atoms held where r²SCAN left them after a search in PBEsol, and corrected for its size", "program": "VASP 6.6.1, with our DFT code for the band gap and the permittivities, and pydefect 0.10.1 for the correction"}, "notes": ["Charges from +5 to −3 were calculated, in a supercell of 80 atoms whose images lie 10.6 Å apart. There, at one mean-value k-point, away from Γ, VASP relaxed 44 defect structures with PBEsol, and then, with r²SCAN, the best at each charge that the defect held. A relaxation stops, often at its first step in the second functional, once it is predicted to gain under 4 meV more in the first or 8 meV in the second, and that gain is counted. One that runs out of steps may have up to 50 meV left. The size correction (after Kumagai and Oba) uses a static permittivity of 13 to 22 by axis.", "Each charge's spin was chosen at a k-point that splits degenerate levels, and in PBEsol unless another came close there, so a higher one may be the true one. Only its likeliest places were calculated, so a lower one may have been missed. Only the nearest neighbours are listed, so longer bonds may be left out.", "The remaining notes are on the crystal's structure and ground state.", "The gap in r²SCAN is typically 20 to 30% too narrow, by our tests."], "caution": "Some of these results are doubtful; see the notes after them.", "values": {"host_band_gap_eV": 5.36, "stable_charges": [5, 3, 1, 0, -1, -3], "transition_levels": [{"charges": "+5/+3", "above_valence_band_eV": 1.48, "below_conduction_band_eV": 3.89}, {"charges": "+3/+1", "above_valence_band_eV": 1.72, "below_conduction_band_eV": 3.64}, {"charges": "+1/0", "above_valence_band_eV": 2.15, "below_conduction_band_eV": 3.22}, {"charges": "0/-1", "above_valence_band_eV": 3.5, "below_conduction_band_eV": 1.86}, {"charges": "-1/-3", "above_valence_band_eV": 3.51, "below_conduction_band_eV": 1.85}]}, "structure": {"cell": {"a": 10.568, "b": 3.988, "c": 10.609, "beta": 90.64}, "sites": [["Hf", "2a", 0, 0, 0], ["Hf", "2a", 0.0063, 0, 0.3844], ["Hf", "2a", 0.055, 0, 0.6908], ["Hf", "2a", 0.6798, 0, 0.1912], ["Hf", "2a", 0.7188, 0, 0.4992], ["Hf", "2a", 0.7263, 0, 0.8844], ["O", "2a", 0.1095, 0, 0.1823], ["O", "2a", 0.5532, 0, 0.0202], ["O", "2a", 0.6149, 0, 0.6883], ["O", "2a", 0.8179, 0, 0.3276], ["O", "2a", 0.9054, 0, 0.8198], ["O", "2a", 0.9073, 0, 0.5551], ["N", "2a", 0.1588, 0, 0.8652], ["N", "2a", 0.1623, 0, 0.5205], ["N", "2a", 0.5637, 0, 0.3606], ["N", "2a", 0.8168, 0, 0.0552]], "relaxed_in": "r²SCAN", "starting_structure": "a calculated one from the Alexandria database"}, "ground_state": {"method": "r²SCAN", "program": "our DFT code", "energy_above_hull_meV_per_atom": 58, "magnetic_order": "none"}, "notes_on_the_results": {"notes": ["VASP then ran DD-RSH-CAM on nine of the defect's structures and on the perfect cell, with the atoms held. Those are the states that were stable in r²SCAN or might become so, and the hybrid hasn't tested any other charge. The valence-band top is the perfect cell's highest level, moved by r²SCAN's step from its k-point to the true top, and the gap of 5.4 eV is DD-RSH-CAM's by our DFT code. These values leave out spin–orbit coupling, which narrows the ground state's gap by 0.02 eV. DD-RSH-CAM's share of exact exchange falls from 100% at short range to 20% at long range, which is the inverse of the crystal's electronic permittivity, and is half way between at 0.3 Å. Where a band edge is made of d levels whose shell isn't full, DD-RSH-CAM's gap can be far too wide: by 1 to 3 eV in the monoxides from MnO to NiO (Liu et al., 2020, J. Phys.: Condens. Matter 32, 015502). In our tests it is 0.7 eV too wide in TiO₂, whose shell is empty, and in LiCoO₂, whose cobalt has no moment, it is 6.5 eV where HSE06 gives 4.2.", "As the Fermi level rises through the gap, the defect's charge goes from +5 to +3, then +1, then 0, then −1, then −3. (+5/+3) lies 1.48 eV above the valence-band top and 3.89 eV below the conduction-band bottom. It takes more than one electron at once (negative U), and there the charge +4 lies 0.11 eV higher. (+3/+1) lies 1.72 eV above the valence-band top and 3.64 eV below the conduction-band bottom. It takes more than one electron at once (negative U), and there the charge +2 lies 0.18 eV higher. (+1/0) lies 2.15 eV above the valence-band top and 3.22 eV below the conduction-band bottom. (0/−1) lies 3.50 eV above the valence-band top and 1.86 eV below the conduction-band bottom. (−1/−3) lies 3.51 eV above the valence-band top and 1.85 eV below the conduction-band bottom. It takes more than one electron at once (negative U), and there the charge −2 lies 0.98 eV higher.", "Counting from the valence-band top, the study from r²SCAN's energies, in HSE06's gap of 4.5 eV, has (+5/+3) at 0.86 eV; (+3/+1) at 1.16 eV; (+1/0) at 1.49 eV; (0/−3) at 2.84 eV. That puts (+5/+3) 3.69 eV, (+3/+1) 3.39 eV, (+1/0) 3.06 eV and (0/−3) 1.70 eV below HSE06's conduction-band bottom.", "At a charge of −3, it has 2 Hf at 1.97 Å. At a charge of −1, it has 1 N at 1.42 Å. At a charge of 0, with one unpaired electron and 76% of the atoms' spin on two N, it has 1 N at 1.39 Å, and one N atom has moved 0.7 Å away from it. At a charge of +1, it has 1 N at 1.27 Å. At a charge of +3, it has 2 N at 1.31 Å, and 2 N atoms have moved 0.8 to 0.9 Å towards it.", "At a charge of +5, DD-RSH-CAM leaves a force of 2.1 eV/Å, net of any in the perfect cell, on an atom, so that state might gain up to some tenths of an eV by relaxing.", "At a charge of +5 the correction for the cell's size is 3.2 eV. It takes the charge as a point, and hasn't been tested here at so high a charge, so what rests on that state is less sure than usual.", "The remaining notes are on the crystal's structure and ground state.", "The crystal lies 58 meV per atom above another structure of this formula, one from our own calculations in space group Cmc2_1."], "on_the_method": {"known_error": "This sort of defect wasn't checked systematically, but donors' levels deeper than 0.1 eV were 0.4 eV from measured ones on average, and anion vacancies' 0.2 eV."}}, "run_times": {"this_property": ["Our DFT code, r²SCAN DFPT permittivity and Born charges with their ground state (16 atoms, 48 k-points, further k-points of its own for the field's response): 47 s on 16 vCPUs (Intel Xeon).", "Our DFT code, RPA@r²SCAN dielectric matrix at one q-point with its ground state (16 atoms, 3 k-points, 933 empty bands, 150 eV screening cutoff): 44 s on 16 vCPUs (Intel Xeon).", "Our DFT code, DD-RSH-CAM single point (16 atoms, 24 k-points): 2.1 min on 16 vCPUs (Intel Xeon).", "Our DFT code, DD-RSH-CAM's screened stand-in single point with band energies (16 atoms, 24 k-points, bands at 5 k-points): 2.2 min on 16 vCPUs (Intel Xeon).", "Our DFT code, r²SCAN single point (16 atoms, 48 k-points): 26 s on 4 vCPUs (Intel Xeon).", "Our DFT code, HSE06 single point with band energies (16 atoms, 24 k-points, bands at 5 k-points): 3.0 min on 16 vCPUs (Intel Xeon).", "Our DFT code, r²SCAN single point with band energies (16 atoms, 96 k-points, bands at 4 k-points): 47 s on 4 vCPUs (Intel Xeon).", "Our DFT code, r²SCAN DFPT Γ-point phonons, permittivity and Born charges with their ground state (16 atoms, 48 k-points, further k-points of its own for the field's response): 94 s on 16 vCPUs (Intel Xeon).", "pydefect, finite-size charge corrections, 62 runs: 1 to 4 s each on 4 vCPUs, summing to 2.4 min.", "Its runs, timed or not, include those on the perfect crystal, and the semilocal search for the defect's structures."]}}